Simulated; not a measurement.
{"formula": "MoSeS", "space_group": "R3m", "property": "infrared spectrum", "method": {"name": "r²SCAN+rVV10, from the harmonic vibrations at Γ and the Born charges, with the response to a field in r²SCAN", "program": "dft", "known_error": "In our tests of r²SCAN on 200 measured infrared and Raman lines of 41 crystals, half of the frequencies were within 1.6% and nine in ten within 7%, soft ones worst, but no intensity was compared with a measurement."}, "notes": ["By symmetry, the optical modes are 2A1 + 2E, seen in both Raman and infrared spectra.", "Only a few kinds of bond are examined in naming a mode's motion, so it may also stretch others.", "The lines are at their harmonic, transverse frequencies. Stability away from Γ wasn't calculated. Intensities are areas, averaged over directions and for a mole of the formula as it's written. A relative one has the largest as 100. Brackets give the direction of the field that is absorbed. Only the main shares of the kinetic energy are given."], "caution": "The crystal's structure or ground state is in some doubt; see the notes after the results.", "values": {"infrared_active_lines": 4, "strongest_line_cm-1": 353, "its_intensity_km_per_mol": 41.9, "total_intensity_km_per_mol": 67.2, "highest_polar_longitudinal_frequency_cm-1": 443, "lines": [{"frequency_cm-1": 209, "symmetry": "E (⊥ c)", "relative_intensity": 41, "raman_active": true, "kinetic_energy": "Se 58%, S 27%, Mo 15%"}, {"frequency_cm-1": 296, "symmetry": "A1 (∥ c)", "relative_intensity": 8, "raman_active": true, "kinetic_energy": "Se 61%, Mo 22%, S 18%", "motion": "stretches Mo–Se"}, {"frequency_cm-1": 353, "symmetry": "E (⊥ c)", "relative_intensity": 100, "raman_active": true, "kinetic_energy": "S 58%, Mo 38%", "motion": "stretches Mo–S"}, {"frequency_cm-1": 442, "symmetry": "A1 (∥ c)", "relative_intensity": 11, "raman_active": true, "kinetic_energy": "S 67%, Mo 32%", "motion": "stretches Mo–S"}]}, "structure": {"cell": {"a": 3.24, "c": 19.014}, "sites": [["Mo", "3a", 0, 0, 0], ["Se", "3a", 0, 0, 0.4223], ["S", "3a", 0, 0, 0.2534]], "relaxed_in": "r²SCAN+rVV10", "starting_structure": "a calculated one from the Open Quantum Materials Database"}, "ground_state": {"method": "r²SCAN+rVV10", "program": "dft", "energy_above_hull_meV_per_atom": 7, "magnetic_order": "none"}, "notes_on_the_results": {"notes": ["The Born charges, as means over directions and each element's atoms, are −1.05 for Mo, 0.76 for Se and 0.29 for S. A line's dipole needn't follow from the mean Born charges, since their principal values run from −1.25 to −0.65 for Mo.", "The remaining notes are on the crystal's structure and ground state.", "At its size, the gap in r²SCAN+rVV10 is typically 20 to 40% too narrow, by our tests, and can be under half the real one."]}, "run_times": {"this_property": ["r²SCAN+rVV10 finite-difference Γ-point phonons with their ground state (3 atoms, 338 k-points): 30 s on 4 vCPUs (AMD EPYC).", "r²SCAN DFPT permittivity and Born charges with their ground state (3 atoms, 338 k-points, further k-points of its own for the field's response): 17 s on 4 vCPUs (AMD EPYC).", "Together these used 3.1 vCPU-minutes."]}}